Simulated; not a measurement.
{"formula": "KDyS2", "space_group": "R-3m", "property": "electronic permittivity and Born charges", "method": {"name": "HSE06 perturbation theory, with the ions held, on the structure from r²SCAN+rVV10", "program": "our DFT code", "known_error": "In our tests of HSE06 on 19 crystals without moments, the electronic permittivity was typically 2% from the measured one, and at worst 35% too low, but no tested crystal had 4f in the core."}, "notes": ["The indices and the reflectance, at normal incidence, hold well below the gap and above the vibrations, and the polarisability is by Clausius and Mossotti's relation. A single permittivity is a mean over directions, and the single index and the reflectance follow from the mean electronic permittivity. The principal indices are listed lowest first, and the birefringence is their spread.", "Tensors have x along a and y in the plane of a and b, and a Born tensor is that of the atom at its site's listed position, with a row for each direction of the field.", "The structure's stability wasn't tested in HSE06.", "The remaining notes are on the crystal's structure and ground state.", "Dy is calculated as trivalent, with its 4f electrons held in the core, so their moment and levels are left out. Its PAW file is pslibrary's, regenerated with an added f projector that was set by agreement with VASP.", "The gap in r²SCAN+rVV10 is usually too narrow, but the 4f levels that are left out, above all Pr's and Tb's, can really lie inside a wide gap, and make the real one narrower still."], "caution": "The crystal's structure or ground state is in some doubt; see the notes after the results.", "values": {"electronic_permittivity": 4.37, "refractive_index": 2.09, "principal_refractive_indices": [1.932, 2.166, 2.166], "birefringence": 0.234, "reflectance_below_the_gap": 0.125, "electronic_polarisability_Å3_per_formula_unit": 12.8, "electronic_permittivity_tensor": [[4.69, 0, 0], [0, 4.69, 0], [0, 0, 3.73]], "born_charges_e": [{"site": "K", "mean": 1.24, "tensor": [[1.01, 0, 0], [0, 1.01, 0], [0, 0, 1.69]]}, {"site": "Dy", "mean": 3.44, "tensor": [[4.2, 0, 0], [0, 4.2, 0], [0, 0, 1.93]]}, {"site": "S", "mean": -2.34, "tensor": [[-2.61, 0, 0], [0, -2.61, 0], [0, 0, -1.81]]}]}, "structure": {"cell": {"a": 4.016, "c": 21.791}, "sites": [["K", "3a", 0, 0, 0], ["Dy", "3b", 0, 0, 0.5], ["S", "6c", 0, 0, 0.2347]], "relaxed_in": "r²SCAN+rVV10", "starting_structure": "a measured one from the Crystallography Open Database"}, "ground_state": {"method": "r²SCAN+rVV10", "program": "our DFT code", "energy_above_hull_meV_per_atom": 0, "magnetic_order_without_4f_moments": "none"}, "notes_on_the_results": {"notes": ["The remaining notes are on the crystal's structure and ground state.", "Learned potentials relaxed some other structures of this formula and put them higher, and DFT didn't calculate them, so one may still be lower."]}, "run_times": {"this_property": ["Our DFT code, HSE06 single point (4 atoms, 32 k-points): 7 s on 16 vCPUs (Intel Xeon).", "Our DFT code, HSE06 DFPT permittivity and Born charges with their ground state (4 atoms, 32 k-points, 256-point k-mesh for the field's response in a reduced basis, 400-point k-mesh for the sum of the electric susceptibility, 3×3×3 k-mesh for the exact exchange in that response): 3.0 min on 32 vCPUs (Intel Xeon).", "Together these used 98 vCPU-minutes."]}}